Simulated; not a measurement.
{"formula": "HfNbRu2", "space_group": "Fm-3m", "property": "Mössbauer parameters", "of": {"nucleus": "99Ru"}, "method": {"name": "r²SCAN", "program": "dft", "known_error": "In our tests its isomer shifts missed 11 measured ones by 0.06 mm/s on average, of a range of 1.9."}, "notes": ["The parameters are for atoms at rest. Velocities are for the γ ray of 89.4 keV.", "The hyperfine field rests on the calculated magnetic order, leaves out its orbital and dipolar parts, which can be as large, and isn't given as a value. In our tests on two oxides, with parallel spins, it was 0.9 and 2.9 times the measured one.", "The isomer shift is against Ru metal, from the density at the nucleus by a straight line that is fitted to the measured shifts of 11 sites. Four of those are complex ions, which we calculated in salts of our own choice.", "The values leave out spin–orbit coupling."], "caution": "The crystal's structure or ground state is in some doubt; see the notes after the results.", "structure": {"cell": {"a": 6.387}, "sites": [["Hf", "4a", 0, 0, 0], ["Nb", "4b", 0.5, 0.5, 0.5], ["Ru", "8c", 0.25, 0.25, 0.25]], "relaxed_in": "r²SCAN", "starting_structure": "a calculated one from the Materials Project"}, "values": {"sites": {"Ru": {"isomer_shift_mm_per_s": -0.04, "quadrupole_coupling_mm_per_s": 0, "contact_hyperfine_field_T": null}}}, "ground_state": {"method": "r²SCAN", "program": "dft", "energy_above_hull_meV_per_atom": 62, "magnetic_order": "ferromagnetic", "kind_of_order_is_decided_in_this_method": false}, "notes_on_the_results": {"notes": ["At Ru the calculation gives a contact hyperfine field of −1.9 T, counted as positive along the crystal's net spin moment.", "By Löwdin's projections, Ru's d orbitals hold 7.37 electrons. These counts move charge from anions to cations, so they compare only between sites with like neighbours, and to about 0.03 electron.", "The remaining notes are on the crystal's structure and ground state.", "The magnetic order is undecided, since the lowest states are too close to rank with confidence. DFT often gives a metal weak moments that the real one lacks, so this one's may not be real."]}, "run_times": {"this_property": ["r²SCAN single point with electric field gradients (4 atoms, 25×25×25 k-mesh, spin-polarised): 45 s on 16 vCPUs (AMD EPYC).", "r²SCAN single point with electric field gradients (4 atoms, 18×18×18 k-mesh, spin-polarised): 60 s on 4 vCPUs (AMD EPYC).", "r²SCAN single point (4 atoms, 15×15×15 k-mesh, spin-polarised): 42 s on 4 vCPUs (AMD EPYC).", "Together these used 19 vCPU-minutes."]}}